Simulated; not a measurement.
{"formula": "YPd6Cu5", "space_group": "Cmmm", "property": "relaxed structure and formation energy", "method": {"name": "r²SCAN", "program": "dft", "known_error": "On alloys and other crystals with few anions or none in our tests, it missed measured formation enthalpies by 0.05 eV per atom and volumes by 1.5% on average. Its competing phases and elements may have used any of our builds. Put on one zero, their energies agreed within 0.13 meV per atom in nine of ten, but about one magnetic run in fifty ended in another state."}, "notes": ["A learned potential took the relaxation's first steps, and DFT finished it. No distortion of lower symmetry was looked for, except any that an order of spins or orbitals brings, so the crystal may be unstable against one.", "The hull is built from a list of measured and predicted phases of these elements, in the same method. Most of those were relaxed by a learned potential and then loosely by DFT, which in a few left the potential's cell as it was.", "In our tests the cohesive energies of 22 transition metals missed by 0.4 eV per atom on average, and a compound carries its elements' errors in proportion.", "The states at the Fermi level are averaged over about 0.1 eV.", "A label such as Pd1 counts that element's sites, in the structure's order.", "The formation energy is relative to hcp Y (ferromagnetic in r²SCAN, unlike the real metal; the moments lower that metal by about 40 meV per Y atom), fcc Pd (ferromagnetic in r²SCAN, unlike the real metal; the moments lower that metal by about 10 meV per Pd atom) and fcc Cu.", "Our list of phases has no other structure of this formula, so none was compared."], "values": {"formation_energy_eV_per_atom": -0.315, "energy_above_hull_meV_per_atom": 56, "cohesive_energy_eV_per_atom": 4.33, "band_gap_eV": 0.0, "states_at_fermi_level_per_eV_per_atom": 0.24, "unenhanced_sommerfeld_coefficient_mJ_per_K2_per_mol_of_atoms": 0.56, "density_g_per_cm3": 10.05, "volume_Å3_per_atom": 14.39, "magnetic_order": "none", "dimensions_of_bonding": 3, "is_polar": false, "nearest_neighbours_Å": {"Pd–Cu": 2.56, "Y–Pd": 2.77}, "neighbours": {"Y": "8 Pd (4 at 2.77 and 4 at 2.78 Å) and 4 Cu at 2.97 Å [cuboctahedron]", "Pd1": "6 Cu (2 at 2.56, 2 at 2.60 and 2 at 2.87 Å), 2 Y at 2.77 Å and 4 Pd at 2.91 Å", "Pd2": "7 Cu at 2.60 to 2.75 Å, 1 Y at 2.78 Å and 4 Pd (2 at 2.80 and 2 at 2.91 Å)", "Cu1": "8 Pd (4 at 2.60 and 4 at 2.65 Å) and 4 Cu at 2.84 Å [distorted cuboctahedron]", "Cu2": "8 Pd (2 at 2.60, 4 at 2.75 and 2 at 2.87 Å), 2 Cu at 2.67 Å and 2 Y at 2.97 Å [cuboctahedron]", "Cu3": "8 Pd (2 at 2.56, 2 at 2.60 and 4 at 2.62 Å) and 4 Cu (2 at 2.84 and 2 at 2.92 Å) [cuboctahedron]"}, "lowest_mixture_of_other_formulas": [{"formula": "Pd3Cu4", "space_group": "R-3", "share_of_atoms": 0.467, "formation_energy_eV_per_atom": -0.121, "structure_is_from": "Alexandria"}, {"formula": "YPd3", "space_group": "Pm-3m", "share_of_atoms": 0.333, "formation_energy_eV_per_atom": -0.883, "structure_is_from": "the Materials Project"}, {"formula": "PdCu3", "space_group": "P4/mmm", "share_of_atoms": 0.2, "formation_energy_eV_per_atom": -0.102, "structure_is_from": "the Materials Project"}], "energy_above_that_mixture_meV_per_atom": 56}, "structure": {"cell": {"a": 4.064, "b": 12.148, "c": 6.997}, "sites": [["Y", "2a", 0, 0, 0], ["Pd", "4l", 0, 0.5, 0.2691], ["Pd", "8n", 0, 0.171, 0.2649], ["Cu", "2d", 0, 0, 0.5], ["Cu", "4i", 0, 0.3215, 0], ["Cu", "4j", 0, 0.3363, 0.5]], "relaxed_in": "r²SCAN", "before_relaxation": {"source": "a calculated one from the Alexandria database", "space_group": "Cmmm", "cell": {"a": 4.112, "b": 12.207, "c": 7.138}, "sites": [["Y", "2a", 0, 0, 0], ["Pd", "4l", 0, 0.5, 0.2678], ["Pd", "8n", 0, 0.1707, 0.2646], ["Cu", "2d", 0, 0, 0.5], ["Cu", "4i", 0, 0.3216, 0], ["Cu", "4j", 0, 0.3361, 0.5]]}}, "notes_on_the_results": {"notes": ["No lower state came from starting with parallel spins."]}, "run_times": {"relaxation_and_ground_state": ["The learned potential PET-MAD, first guess at the structure, which DFT may not use (12 atoms): 16 s on 4 vCPUs (AMD EPYC).", "r²SCAN single point, 5 runs (12 atoms): from 17 s (48 k-points, spin-polarised) to 38 s (480 k-points) on 4 vCPUs (AMD EPYC), summing to 2.1 min.", "r²SCAN relaxation (12 atoms, 240 k-points, 6 steps): 13 s on 16 vCPUs (AMD EPYC).", "r²SCAN single point with band energies (12 atoms, 300 k-points, bands at 204 k-points): 17 s on 16 vCPUs (AMD EPYC).", "Together these used 18 vCPU-minutes."]}}